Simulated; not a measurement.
{"formula": "Ca2ZrSnO6", "space_group": "R3", "property": "Seebeck coefficient against doping and temperature", "of": {"carriers": "electrons"}, "method": {"name": "Boltzmann equation at a constant relaxation time, on r²SCAN's bands with spin–orbit coupling", "program": "The DFT code and BoltzTraP2 26.3.1", "known_error": "In our only tests with gaps over 1 eV in r²SCAN, on three oxides and TiCoSb, whose gaps reach 2.2 eV, it fell short of all 14 measured coefficients, typically by a third."}, "notes": ["BoltzTraP2 interpolated the bands from 222 k-points that symmetry leaves distinct, and misses further points near the edges by about 1 meV.", "Each mass is that of one parabolic band with as many electrons and the same conductivity or Seebeck coefficient.", "The values without an axis are for grains of all orientations side by side.", "While one sign of carrier conducts, the coefficient depends on how the relaxation time changes with energy, and not on its length. The second set of values has scattering in proportion to the density of states, which in doped crystals missed measurements by more, nearly always falling short, and sometimes had the wrong sign.", "The highest power factor is sought among the dopings of 10¹⁷ to 10²¹ per cm³ that give the coefficient the carriers' own sign, and leave the Fermi level within 0.5 eV of the gap.", "Doping only moves the Fermi level in the static crystal's bands, which is crude at 10²¹ per cm³. Phonon drag and polarons are left out, and whether the crystal can be so doped or so heated isn't calculated.", "The remaining notes are on the crystal's structure and ground state.", "The gap in r²SCAN is typically 20 to 30% too narrow, by our tests."], "structure": {"cell": {"a": 5.631, "c": 14.148}, "sites": [["Ca", "3a", 0, 0, 0], ["Ca", "3a", 0, 0, 0.4991], ["Zr", "3a", 0, 0, 0.2274], ["Sn", "3a", 0, 0, 0.7259], ["O", "9b", 0.0771, 0.344, 0.799], ["O", "9b", 0.0805, 0.732, 0.3002]], "relaxed_in": "r²SCAN", "starting_structure": "a calculated one from the Alexandria database"}, "values": {"net_doping_per_cm3": [1e+18, 1e+19, 1e+20, 1e+21], "seebeck_coefficient_microvolt_per_K": {"300 K": [-556, -359, -174, -55], "600 K": [-652, -454, -261, -103], "900 K": [-708, -510, -314, -137]}, "seebeck_coefficient_with_scattering_by_density_of_states_microvolt_per_K": {"300 K": [-502, -306, -128, -16], "600 K": [-590, -393, -201, -44], "900 K": [-642, -444, -248, -74]}, "seebeck_coefficient_by_axis_microvolt_per_K": {"a": {"300 K": [-556, -360, -174, -55], "600 K": [-652, -455, -262, -103], "900 K": [-708, -510, -315, -137]}, "c": {"300 K": [-556, -359, -174, -54], "600 K": [-652, -454, -261, -102], "900 K": [-707, -509, -314, -136]}}, "conductivity_over_relaxation_time_1e18_per_ohm_m_s": {"300 K": [0.035, 0.34, 3.4, 28], "600 K": [0.031, 0.31, 3.1, 26], "900 K": [0.027, 0.27, 2.7, 23]}, "conductivity_over_relaxation_time_by_axis_1e18_per_ohm_m_s": {"a": {"300 K": [0.034, 0.34, 3.3, 28], "600 K": [0.031, 0.31, 3.0, 26], "900 K": [0.027, 0.27, 2.7, 23]}, "c": {"300 K": [0.035, 0.35, 3.4, 28], "600 K": [0.032, 0.32, 3.1, 26], "900 K": [0.028, 0.28, 2.7, 23]}}, "fermi_level_above_the_conduction_band_bottom_eV": {"300 K": [-0.1, -0.04, 0.03, 0.19], "600 K": [-0.26, -0.14, -0.02, 0.17], "900 K": [-0.45, -0.27, -0.09, 0.14]}, "conductivity_mass_in_electron_masses": {"300 K": [0.82, 0.82, 0.84, 1.0], "600 K": [0.9, 0.91, 0.92, 1.1], "900 K": [1.0, 1.0, 1.1, 1.2]}, "seebeck_mass_in_electron_masses": {"300 K": [1.6, 1.6, 1.6, 1.9], "600 K": [1.7, 1.7, 1.7, 1.9], "900 K": [1.8, 1.8, 1.8, 1.8]}, "highest_power_factor_over_relaxation_time_1e10_W_per_m_K2_s": {"300 K": 11, "600 K": 29, "900 K": 44}, "doping_at_that_power_factor_per_cm3": {"300 K": 2e+20, "600 K": 5e+20, "900 K": 7e+20}, "seebeck_coefficient_at_that_power_factor_microvolt_per_K": {"300 K": -137, "600 K": -140, "900 K": -161}, "gap_of_these_bands_eV": 4.91}, "ground_state": {"method": "r²SCAN", "program": "dft", "energy_above_hull_meV_per_atom": 21, "magnetic_order": "none"}, "notes_on_the_results": {"notes": ["The bands have a gap of 4.91 eV, against a gap of 4.91 eV without spin–orbit coupling.", "Within 0.3 eV of their bottom, the conduction bands have minima at the zone-boundary point k = (0, 0.5, 1) (3 valleys) and at Γ (one valley, 0.17 eV higher). Here k is in the reciprocal axes of the conventional cell. Valleys with a barrier of under 15 meV between them count as one.", "The remaining notes are on the crystal's structure and ground state.", "The crystal lies 21 meV per atom above another structure of this formula, one from our own calculations in space group P2_1/c."]}, "run_times": {"this_property": ["r²SCAN+SOC single point with band energies, 2 runs (10 atoms, 4×4×4 k-mesh): 14 s (bands at 60 k-points) and 33 s (bands at 191 k-points) on 16 vCPUs (Intel Xeon).", "r²SCAN+SOC single point with band energies (10 atoms, 4×4×4 k-mesh, bands at 7 k-points): 31 s on 4 vCPUs (Intel Xeon).", "BoltzTraP2, band interpolation and Boltzmann transport (10 atoms, 26 bands, 222 irreducible k-points): 14 s on 4 vCPUs (Intel Xeon).", "BoltzTraP2, band interpolation and search for valleys (10 atoms, 26 bands, 222 irreducible k-points): 6 s on 4 vCPUs (Intel Xeon).", "Together these used 16 vCPU-minutes."]}}